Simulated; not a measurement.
{"formula": "Ag2HgSiS4", "space_group": "I-42m", "property": "lattice thermal conductivity", "of": {"temperature_K": 300}, "method": {"name": "the phonons' Boltzmann equation with three-phonon, four-phonon and isotope scattering, and wave-like tunnelling between branches, on forces from r²SCAN", "program": "The DFT code, phono3py 4.13 and FourPhonon 1.3, with our own scripts for the force constants", "known_error": "In our tests near 300 K, some in PBEsol, crystals that were too anharmonic for this method or had imaginary modes came out at 0.3 to 4 times the measured value."}, "notes": ["The crystal is taken as perfectly ordered, and any mixing of its elements on one kind of site, as in a solid solution, would usually lower the conductivity, and greatly if their masses differ widely.", "Wavevectors q are in the reciprocal axes of the conventional cell.", "The values leave out spin–orbit coupling.", "The remaining notes are on the crystal's structure and ground state.", "r²SCAN puts Cu's and Ag's filled d levels too high, so such a compound's gap is typically 0.6 to 1.1 eV too narrow, and can close."], "caution": "Some of these results are doubtful; see the notes after them.", "values": {"conductivity_W_per_m_K": null}, "structure": {"cell": {"a": 5.567, "c": 11.573}, "sites": [["Ag", "4d", 0, 0.5, 0.25], ["Hg", "2a", 0, 0, 0], ["Si", "2b", 0, 0, 0.5], ["S", "8i", 0.2155, 0.2155, 0.3873]], "relaxed_in": "r²SCAN", "starting_structure": "a calculated one, made by putting other elements into a structure from the Materials Project or the Crystallography Open Database and relaxing it with the learned potential PET-OMat"}, "ground_state": {"method": "r²SCAN", "program": "dft", "energy_above_hull_meV_per_atom": 10, "magnetic_order": "none"}, "notes_on_the_results": {"notes": ["The conductivity isn't settled, since at 300 K the calculated widths of its phonons are on average 9.3% of their frequencies, and we trust this perturbation theory only up to 8%. The fitted force constants give no imaginary phonon.", "The solution itself came to 0.42 W/(m K), as a mean over directions. That and the figures below may be far off, and count as no values. In our tests, crystals that were too anharmonic mostly came out at 0.4 to 0.9 times their measured conductivities, but CuI at 4 times. The force constants were fitted to the forces in 140 randomly displaced supercells, with Born charges found by perturbation theory with r²SCAN.", "By direction, the solution came to 0.46 W/(m K) in the plane of a and b, and 0.35 along c.", "The heat capacity is 1.66 MJ/(m³ K). In displacements as large as classical thermal motion's, the cubic forces are 22% of the harmonic ones. The strongest bonds set that figure, which says little of a loosely held atom. Over all the modes, most of which carry little heat, the phonons' widths are on average 9.3% of their frequencies. Four-phonon collisions make 37% of the scattering of those that carry the heat.", "Half of the heat is carried by phonons below 29 cm⁻¹, and nine tenths below 208, in a spectrum that reaches 522 and whose widest gap runs from 287 to 380. Half is carried by free paths of over 3.5 nm, in modes that hold 1.0% of the heat capacity. Half is carried by phonons that are faster than 1.3 km/s, and half by those that live longer than 3.2 ps. These medians follow whichever modes still carry the heat, so more scattering can raise them.", "By frequency, in steps of 50 cm⁻¹ from zero, the shares of the heat are 70, 12, 1, 6, 6 and 3%, with 3% above 300. By branch, counted from the lowest at each wavevector, the first 6 carry 21, 18, 7, 3, 18 and 5%, and the other 18 together 28%.", "These are the 8 modes with the largest shares of the heat on this mesh of 1,210 wavevectors, each with its number of equivalent wavevectors, its frequency, speed and lifetime, and their joint share: branch 5 at q = (1/11, 0, 1/5), ×8, 29 cm⁻¹, 2.9 km/s, 8.6 ps, 7.1%; branch 1 at q = (1/11, 0, 1/5), ×8, 11 cm⁻¹, 1.3 km/s, 32 ps, 4.8%; branch 1 at q = (1/11, 1/11, 0), ×4, 11 cm⁻¹, 1.3 km/s, 46 ps, 3.7%; branch 2 at q = (1/11, 0, 0), ×4, 11 cm⁻¹, 1.9 km/s, 17 ps, 3.4%; branch 2 at q = (1/11, 0, 1/5), ×8, 17 cm⁻¹, 1.8 km/s, 8.2 ps, 2.6%; branch 3 at q = (1/11, 0, 0), ×4, 21 cm⁻¹, 3.7 km/s, 3.5 ps, 2.6%; branch 5 at q = (1/11, 1/11, 1/5), ×8, 38 cm⁻¹, 2.5 km/s, 4.9 ps, 2.5%; branch 1 at q = (1/11, 0, 0), ×4, 9 cm⁻¹, 1.5 km/s, 21 ps, 2.5%. The modes nearest Γ also stand for the longer waves that the mesh misses, so their shares, and those of the lowest frequencies, depend on the mesh. The four-phonon rates are sampled at random, so the lifetime and share of a mode that is scattered mostly that way can be far off.", "It would be 69% higher without four-phonon scattering, the same with one isotope of each element, and the same by relaxation times, which treat every collision as resisting the flow. Tunnelling between modes gives 40% of it, or 0.17 W/(m K), which is left out of the shares of the heat above. Our own correction for the longest sound waves, which phono3py's mesh samples poorly, gives 8% of the conductivity. In grains of 100 nm, whose walls scatter every phonon, it is 0.40 W/(m K), or 95% as much. Of the heat in those grains, tunnelling aside, half is carried below 31 cm⁻¹ and nine tenths below 213, and the lowest three branches carry 43%. With the bulk crystal's tunnelling, the conductivity within such a grain is 0.43 W/(m K) along a, 0.43 along b and 0.33 along c. Tunnelling isn't calculated again for the mean values without four-phonon scattering, with one isotope of each element and in grains, but is held at 0.17 W/(m K).", "By the fitted force constants, the lowest optical mode at Γ is 23 cm⁻¹, moving the atoms mostly perpendicular to c, with 46% of its kinetic energy on Ag and 45% on Hg; and the lowest mode of the waves that double the cell, at q = (1/2, 0, 1/2), is 21 cm⁻¹, with 51% of its kinetic energy on Hg and 41% on Ag. Under 40 cm⁻¹ the fit can be off by tens of cm⁻¹, and can hide a weak instability.", "At 300 K its phonons are strongly damped. Heat then also shifts their frequencies, which is left out, and can change the value by a third or more.", "A separate calculation of its harmonic spectrum, by frozen waves, found no imaginary mode at its own wavevectors.", "The remaining notes are on the crystal's structure and ground state.", "The crystal lies 10 meV per atom above another structure of this formula, one built by analogy with a form of Cu₂HgSiS₄, in space group Pmn2_1."]}, "run_times": {"this_property": ["Drawing of randomly displaced supercells: 1 s on 4 vCPUs (AMD EPYC).", "r²SCAN single point, 66 runs: from 8 s (40 atoms, 9 k-points) to 22 s (40 atoms, 24 k-points) on 16 vCPUs (AMD EPYC), summing to 13 min.", "r²SCAN single point, 78 runs: from 10 s (24 atoms, 12 k-points) to 53 s (32 atoms, 12 k-points) on 4 vCPUs, summing to 33 min.", "r²SCAN DFPT permittivity and Born charges with their ground state (8 atoms, 147 k-points, 8×8×8 k-mesh for the density and further k-points of its own for the field's response): 32 s on 16 vCPUs (AMD EPYC).", "phono3py and FourPhonon, phonon Boltzmann transport with three-phonon scattering and randomly sampled four-phonon processes, after a fit of force constants to given forces (8 atoms, 1,210 three-phonon q-points): 2.0 min on 16 vCPUs (AMD EPYC).", "Together these used 6.5 vCPU-hours."]}}